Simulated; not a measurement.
{"series": "Bi adatoms at steps of Ni", "what_changes": "the step", "about": "These values are gathered from the members' own records, and the series may have further members that aren't given here. A pair of members is compared in the methods that have both. The methods disagree on it if two put it in opposite orders, each by more than any stated margin, and it's otherwise too close to tell if one is within that margin. Signs are counted likewise. A percentage is null where the mean size is within the margin. Agreement between methods doesn't show that they're right.", "quantities": [{"quantity": "barrier for hopping along the step's foot, in eV", "methods_and_checks": ["Plane-wave PAW in the DFT code. Sites and paths were searched on a learned potential that was corrected to each member's first method, and were converged in every semilocal one, while any hybrid's values are single points. The steps lie only four to six rows apart, and wider terraces weren't tried. That, the slab's thinness and its k-mesh can each move a small value by a large part of itself. A barrier for hopping is the highest saddle on the lowest route that was found from the adatom's lowest site to a copy of it, less that site's energy. Against 5 measured barriers along steps, r²SCAN+rVV10's median error is 35% (0.27 eV), and against 10 measured Ehrlich–Schwoebel barriers it is 0.15 eV (120% of their mean size), with 0.68 eV the worst. PBEsol's are 39% and 136%, and RPBE's 30% and 98%. Always guessing the median measured value would err by 18% and 0.05 eV (44%), so both miss our marks. It was noticed afterwards that one measured descent probably counts from a trap at the step's brink. Counted so, r²SCAN+rVV10's median error falls to 0.10 eV (85%), which still misses. Real steps have kinks, at which descent can be easier."], "members": [{"member": "a B step (with a triangular microfacet) of Ni(111)", "RPBE": 0.355, "r²SCAN+rVV10": 0.405}, {"member": "a close-packed step of Ni(100)", "RPBE": 0.278, "r²SCAN+rVV10": 0.384}, {"member": "an A step (with a square microfacet) of Ni(111)", "RPBE": 0.271, "r²SCAN+rVV10": 0.283}], "agreement": {"margin": 0.02, "r²SCAN+rVV10 against RPBE": {"on_each_member's_sign": {"agree": 3, "disagree": 0}, "on_each_pair's_order": {"agree": 2, "disagree": 0, "too_close_to_tell": 1}, "mean_difference": 0.056, "mean_absolute_difference_as_percent_of_the_mean_size": 18.6, "mean_absolute_difference_in_changes_between_members_as_percent_of_their_mean_size": 111.9}}}, {"quantity": "Ehrlich–Schwoebel barrier, by a hop, in eV", "methods_and_checks": ["Plane-wave PAW in the DFT code. Sites and paths were searched on a learned potential that was corrected to each member's first method, and were converged in every semilocal one, while any hybrid's values are single points. The steps lie only four to six rows apart, and wider terraces weren't tried. That, the slab's thinness and its k-mesh can each move a small value by a large part of itself. An Ehrlich–Schwoebel barrier is the descent's saddle less that of the terrace's hop. Against 5 measured barriers along steps, r²SCAN+rVV10's median error is 35% (0.27 eV), and against 10 measured Ehrlich–Schwoebel barriers it is 0.15 eV (120% of their mean size), with 0.68 eV the worst. PBEsol's are 39% and 136%, and RPBE's 30% and 98%. Always guessing the median measured value would err by 18% and 0.05 eV (44%), so both miss our marks. It was noticed afterwards that one measured descent probably counts from a trap at the step's brink. Counted so, r²SCAN+rVV10's median error falls to 0.10 eV (85%), which still misses. Real steps have kinks, at which descent can be easier."], "members": [{"member": "a B step (with a triangular microfacet) of Ni(111)", "RPBE": 0.541}, {"member": "a close-packed step of Ni(100)", "RPBE": 0.395, "r²SCAN+rVV10": 0.656}, {"member": "an A step (with a square microfacet) of Ni(111)", "RPBE": 0.46}]}, {"quantity": "Ehrlich–Schwoebel barrier, by exchange, in eV", "methods_and_checks": ["Plane-wave PAW in the DFT code. Sites and paths were searched on a learned potential that was corrected to each member's first method, and were converged in every semilocal one, while any hybrid's values are single points. The steps lie only four to six rows apart, and wider terraces weren't tried. That, the slab's thinness and its k-mesh can each move a small value by a large part of itself. An Ehrlich–Schwoebel barrier is the descent's saddle less that of the terrace's hop. Against 5 measured barriers along steps, r²SCAN+rVV10's median error is 35% (0.27 eV), and against 10 measured Ehrlich–Schwoebel barriers it is 0.15 eV (120% of their mean size), with 0.68 eV the worst. PBEsol's are 39% and 136%, and RPBE's 30% and 98%. Always guessing the median measured value would err by 18% and 0.05 eV (44%), so both miss our marks. It was noticed afterwards that one measured descent probably counts from a trap at the step's brink. Counted so, r²SCAN+rVV10's median error falls to 0.10 eV (85%), which still misses. Real steps have kinks, at which descent can be easier."], "members": [{"member": "a B step (with a triangular microfacet) of Ni(111)", "RPBE": 0.188}, {"member": "a close-packed step of Ni(100)", "RPBE": 0.372, "r²SCAN+rVV10": 0.492}, {"member": "an A step (with a square microfacet) of Ni(111)", "RPBE": 0.405}]}, {"quantity": "energy at the step's foot, from the terrace, in eV", "methods_and_checks": ["Plane-wave PAW in the DFT code. Sites and paths were searched on a learned potential that was corrected to each member's first method, and were converged in every semilocal one, while any hybrid's values are single points. The steps lie only four to six rows apart, and wider terraces weren't tried. That, the slab's thinness and its k-mesh can each move a small value by a large part of itself. It is negative where the step's foot binds the adatom more strongly than the terrace does. It wasn't checked against measurements."], "members": [{"member": "a B step (with a triangular microfacet) of Ni(111)", "RPBE": -0.576}, {"member": "a close-packed step of Ni(100)", "RPBE": -0.198, "r²SCAN+rVV10": -0.219}, {"member": "an A step (with a square microfacet) of Ni(111)", "RPBE": -0.69}]}, {"quantity": "adsorption energy at the step's foot, in eV", "methods_and_checks": ["Plane-wave PAW in the DFT code. Sites and paths were searched on a learned potential that was corrected to each member's first method, and were converged in every semilocal one, while any hybrid's values are single points. The steps lie only four to six rows apart, and wider terraces weren't tried. That, the slab's thinness and its k-mesh can each move a small value by a large part of itself. An adsorption energy is from the clean slab and the free atom, and is negative where the atom binds. Against 26 measured adsorption energies of metal atoms, nearly all on metals, r²SCAN+rVV10's median error is 26% (0.53 eV; always guessing the measured median gives 15%), and it binds too strongly in 21. That misses our mark of 10%."], "members": [{"member": "a B step (with a triangular microfacet) of Ni(111)", "RPBE": -3.659, "r²SCAN+rVV10": -4.351}, {"member": "a close-packed step of Ni(100)", "RPBE": -3.796, "r²SCAN+rVV10": -4.537}, {"member": "an A step (with a square microfacet) of Ni(111)", "RPBE": -3.835, "r²SCAN+rVV10": -4.471}], "agreement": {"margin": 0.02, "r²SCAN+rVV10 against RPBE": {"on_each_member's_sign": {"agree": 3, "disagree": 0}, "on_each_pair's_order": {"agree": 2, "disagree": 1}, "mean_difference": -0.69, "mean_absolute_difference_as_percent_of_the_mean_size": 18.3, "mean_absolute_difference_in_changes_between_members_as_percent_of_their_mean_size": 59.7}}}]}